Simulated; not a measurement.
{"material": "Pm-3m RuAl(110) on P6₃/mmc Tm(0001)", "family": "joints between two conductors", "design": {"substrate": "Tm", "film": "RuAl", "fit": 1}, "method": "One abrupt interface between two stoichiometric slabs in vacuum, at 0 K, with the film strained to the substrate. Indices are on the axes of each space group's standard setting. Each crystal was relaxed beforehand in r²SCAN+rVV10 in VASP. The learned potential PET-MAD ranked its faces and endings, and with D3 chose the arrangement, and but for magnetic metals and some other magnets set the film's thinning and inner displacements and each slab's far face, which DFT holds as they are. r²SCAN+rVV10 in our DFT code (PAW, 480 eV, dipole correction) relaxed up to 6 Å on each side of the interface, and the same atoms of each slab alone, for up to three pairs of endings. The values are those of the pair with the highest work of separation less the cost of its two cuts, which is the potential's less what the bare slabs gain in DFT.", "check_against_measurements": {"summary": "The works were compared with published values for 30 pairs. The 6 pairs of solid elements, whose values rest on estimated surface energies, were 0.27 J/m² off (root mean square), but the 24 of a metal on a carbide, nitride or boride, mostly measured as liquid drops and then raised by 28% (the median by which the solid metals' calculated surface energies exceed their liquids' measured surface tensions), were 1.3 J/m² too high on average, and their differences hardly beat predicting none (1.15 against 1.26 J/m²). The work functions of 41 faces, nearly all of elements, were 0.31 eV off, and 0.11 eV too low on average. Works between other compounds, and the distance, are unchecked. About a fifth of the library was added after this comparison: most of its magnets, ordered alloys and semimetals, every crystal of over 24 atoms, and those with Pr, Nd or a noble gas.", "properties": {"work of separation": {"bar": "missed, with an error in a change of 1.18 J/m², against a bar of 0.45 and 1.44 for predicting no change", "least_change_taken_as_resolved": "1.45 J/m²"}, "contact potential": {"bar": "missed, with an error in a change of 0.41 eV, against a bar of 0.30 and 0.82 for predicting no change", "least_change_taken_as_resolved": "0.45 eV"}}}, "known_limit": "Where our DFT code holds a lanthanide's 4f shell in the core, it uses pslibrary's PAW files with an added f projector. That projector was set by agreement with VASP, so a repeat in VASP isn't wholly independent.", "warnings": ["The 4f electrons of Tm are held in the core, as for a trivalent atom, by pslibrary's PAW files with an added f projector that was set by agreement with VASP.", "Nothing tests how far the two crystals would react in time, or whether this interface could be grown. Other faces, endings or oxygen contents can give very different values."], "substrate": {"formula": "Tm", "space_group": "P6_3/mmc", "lattice_lengths_A": [3.548, 3.548, 5.491], "face": "(0001)", "cells_in_the_ending": 1, "outer_planes_before_relaxing": "Tm, Tm at 2.7 Å", "bare_work_function_eV": 3.42}, "film": {"formula": "RuAl", "space_group": "Pm-3m", "lattice_lengths_A": [2.979, 2.979, 2.979], "face": "(110)", "cells_in_the_ending": 1, "outer_planes_before_relaxing": "RuAl, RuAl at 2.1 Å", "on_the_relaxed_bare_face": "each element's outermost atom lies at a depth of 0.0 Å for Ru and 0.0 Å for Al", "note": "The lattice lengths are the unstrained crystal's, and the bare levels the strained film's.", "bare_work_function_eV": 4.85}, "fit": "6 cells of RuAl(110) on 7 of Tm(0001), with [001] along [1-100], in 76.3 Å² and 107 atoms; the film is strained by +3.1% and −1.7% in the plane and −0.5% along its normal", "values": {"work_of_separation_J_per_m2": 4.02, "shortest_distance_across_A": 2.69, "contact_potential_eV": 1.43}, "standard_errors": {}, "definitions": {"work_of_separation_J_per_m2": "The energy to part the interface into two relaxed slabs, with the film still strained.", "shortest_distance_across_A": "The shortest distance between an atom of the substrate and one of the film.", "contact_potential_eV": "The film's work function less the substrate's, on the bare faces that join."}, "search": ["the learned potential PET-MAD, with D3's dispersion, relaxed 32 placings, and has a work of separation of 3.78 J/m² for this one", "Tm ends, before relaxing and in one cell of its face, in Tm, Tm at 2.7 Å", "RuAl ends, before relaxing and in one cell of its face, in RuAl, RuAl at 2.1 Å", "the potential has no spin, and was given Y in place of Tm"], "other_endings": [], "bonding": "shortest distance across 2.69 Å (Ru–Tm, the film's atom first); contacts within 1.17 times their covalent radii and 0.7 Å of both atoms' shortest: Ru–Tm 18.3 per nm² at 2.69–3.24 Å, Al–Tm 10.5 per nm² at 2.80–3.23 Å", "structure": {"cell_A": [[0.0, 6.145, 0.0], [-12.418, -3.073, 0.0], [0.0, 0.0, 38.4]], "symbols": "Tm Tm Tm Tm Tm Tm Tm Tm Tm Tm Tm Tm Tm Tm Tm Tm Tm Tm Tm Tm Tm Tm Tm Tm Tm Tm Tm Tm Tm Tm Tm Tm Tm Tm Tm Ru Al Ru Al Ru Al Ru Al Ru Al Ru Al Ru Al Ru Al Ru Al Ru Al Ru Al Ru Al Ru Al Ru Al Ru Al Ru Al Ru Al Ru Al Ru Al Ru Al Ru Al Ru Al Ru Al Ru Al Ru Al Ru Al Ru Al Ru Al Ru Al Ru Al Ru Al Ru Al Ru Al Ru Al Ru Al Ru Al", "substrate_atoms": 35, "positions_from_the_learned_potential_A": [[-8.87, 1.01, 6.96], [-10.64, 2.05, 9.75], [-8.87, 1.02, 12.64], [-10.63, 2.07, 15.54], [-8.74, 1.01, 18.54], [-5.32, 1.01, 6.96], [-7.1, 2.05, 9.75], [-5.32, 1.02, 12.64], [-7.09, 2.06, 15.52], [-5.28, 1.03, 18.44], [-7.1, 4.08, 6.96], [-8.87, -1.03, 9.75], [-7.1, 4.1, 12.64], [-8.88, -1.01, 15.54], [-7.2, 4.08, 18.55], [-1.77, 1.01, 6.96], [-3.55, 2.05, 9.75], [-1.77, 1.02, 12.64], [-3.55, 2.06, 15.5], [-1.83, 1.03, 18.45], [-3.55, 4.08, 6.96], [-5.32, -1.03, 9.75], [-3.55, 4.1, 12.64], [-5.32, -1.02, 15.56], [-3.55, 4.09, 18.58], [-10.64, -2.06, 6.96], [-12.42, -1.03, 9.75], [-10.64, -2.05, 12.64], [-0.01, 2.06, 15.52], [-10.76, -2.06, 18.54], [-12.42, 1.01, 6.96], [-1.77, 5.12, 9.75], [0.0, 4.1, 12.64], [-1.77, 5.13, 15.55], [-12.31, 1.01, 18.55], [-1.48, 5.59, 31.44], [-3.54, 4.05, 31.4], [-3.55, -0.56, 29.34], [-1.48, 4.05, 29.39], [-1.48, 5.59, 27.29], [-3.55, 4.05, 27.28], [-3.54, -0.56, 25.19], [-1.48, 4.05, 25.22], [-1.48, 5.57, 23.14], [-3.55, 4.05, 23.06], [-3.54, -0.51, 20.86], [-1.51, 4.06, 21.11], [-9.75, 2.52, 31.44], [-11.82, 0.98, 31.4], [-11.82, 2.52, 29.34], [-9.75, 0.98, 29.39], [-9.75, 2.52, 27.29], [-11.82, 0.98, 27.28], [-11.82, 2.52, 25.19], [-9.75, 0.98, 25.22], [-9.75, 2.52, 23.15], [-11.83, 0.98, 23.07], [-11.81, 2.54, 20.86], [-9.82, 0.98, 21.2], [-5.61, 2.52, 31.44], [-7.68, 0.98, 31.4], [-7.68, 2.52, 29.34], [-5.61, 0.98, 29.39], [-5.61, 2.52, 27.29], [-7.69, 0.98, 27.28], [-7.68, 2.52, 25.19], [-5.61, 0.98, 25.21], [-5.61, 2.53, 23.13], [-7.69, 0.98, 23.09], [-7.69, 2.5, 20.85], [-5.65, 0.98, 21.24], [-1.48, 2.52, 31.44], [-3.54, 0.98, 31.4], [-3.55, 2.52, 29.34], [-1.48, 0.98, 29.39], [-1.48, 2.52, 27.29], [-3.55, 0.98, 27.28], [-3.55, 2.52, 25.19], [-1.48, 0.98, 25.21], [-1.48, 2.53, 23.13], [-3.55, 0.98, 23.09], [-3.54, 2.46, 20.83], [-1.43, 0.97, 21.24], [-9.75, -0.55, 31.44], [-11.82, -2.09, 31.4], [-11.82, -0.56, 29.34], [-9.75, -2.09, 29.39], [-9.75, -0.56, 27.29], [-11.82, -2.09, 27.28], [-11.83, -0.56, 25.19], [-9.75, -2.09, 25.22], [-9.75, -0.56, 23.15], [-11.82, -2.09, 23.09], [-11.82, -0.57, 20.85], [-9.69, -2.09, 21.2], [-5.61, -0.55, 31.44], [-7.68, 4.05, 31.4], [-7.68, -0.56, 29.34], [-5.61, 4.05, 29.39], [-5.61, -0.56, 27.29], [-7.69, 4.05, 27.28], [-7.68, -0.56, 25.19], [-5.61, 4.05, 25.22], [-5.61, -0.58, 23.13], [-7.68, 4.05, 23.07], [-7.69, -0.53, 20.85], [-5.58, 4.05, 21.11]], "relaxed_positions_A": [[-8.87, 1.01, 6.96], [-10.64, 2.05, 9.75], [-8.87, 1.02, 12.64], [-10.62, 2.08, 15.42], [-8.7, 1.01, 18.41], [-5.32, 1.01, 6.96], [-7.1, 2.05, 9.75], [-5.32, 1.02, 12.64], [-7.08, 2.08, 15.4], [-5.21, 1.03, 18.29], [-7.1, 4.08, 6.96], [-8.87, -1.03, 9.75], [-7.1, 4.1, 12.64], [-8.88, -0.99, 15.43], [-7.19, 4.08, 18.42], [-1.77, 1.01, 6.96], [-3.55, 2.05, 9.75], [-1.77, 1.02, 12.64], [-3.55, 2.07, 15.35], [-1.88, 1.03, 18.29], [-3.55, 4.08, 6.96], [-5.32, -1.03, 9.75], [-3.55, 4.1, 12.64], [-5.32, -1.0, 15.42], [-3.54, 4.07, 18.41], [-10.64, -2.06, 6.96], [-12.42, -1.03, 9.75], [-10.64, -2.05, 12.64], [-0.01, 2.08, 15.4], [-10.8, -2.06, 18.41], [-12.42, 1.01, 6.96], [-1.77, 5.12, 9.75], [0.0, 4.1, 12.64], [-1.76, 5.15, 15.42], [-12.32, 1.0, 18.42], [-1.47, 5.59, 31.25], [-3.54, 4.05, 31.2], [-3.54, -0.56, 29.15], [-1.47, 4.05, 29.19], [-1.47, 5.59, 27.09], [-3.54, 4.05, 27.08], [-3.54, -0.56, 24.97], [-1.48, 4.05, 25.03], [-1.48, 5.57, 22.94], [-3.54, 4.05, 22.83], [-3.54, -0.5, 20.6], [-1.5, 4.05, 20.91], [-9.75, 2.52, 31.25], [-11.82, 0.98, 31.2], [-11.82, 2.51, 29.15], [-9.75, 0.98, 29.19], [-9.75, 2.51, 27.09], [-11.82, 0.98, 27.08], [-11.82, 2.52, 24.98], [-9.75, 0.98, 25.04], [-9.75, 2.51, 22.96], [-11.83, 0.98, 22.86], [-11.79, 2.54, 20.63], [-9.81, 0.97, 21.02], [-5.61, 2.52, 31.25], [-7.68, 0.98, 31.2], [-7.68, 2.51, 29.15], [-5.61, 0.98, 29.19], [-5.61, 2.51, 27.09], [-7.68, 0.98, 27.08], [-7.68, 2.51, 24.98], [-5.61, 0.98, 25.02], [-5.61, 2.53, 22.94], [-7.68, 0.98, 22.87], [-7.7, 2.5, 20.62], [-5.66, 0.97, 21.05], [-1.47, 2.52, 31.25], [-3.54, 0.98, 31.2], [-3.54, 2.51, 29.15], [-1.47, 0.98, 29.19], [-1.47, 2.51, 27.09], [-3.54, 0.98, 27.08], [-3.54, 2.51, 24.97], [-1.47, 0.98, 25.02], [-1.48, 2.53, 22.94], [-3.54, 0.98, 22.86], [-3.54, 2.46, 20.56], [-1.43, 0.97, 21.05], [-9.75, -0.56, 31.25], [-11.82, -2.09, 31.2], [-11.82, -0.56, 29.15], [-9.75, -2.1, 29.19], [-9.75, -0.56, 27.09], [-11.82, -2.1, 27.08], [-11.82, -0.56, 24.98], [-9.75, -2.09, 25.04], [-9.75, -0.56, 22.97], [-11.82, -2.09, 22.87], [-11.81, -0.57, 20.63], [-9.69, -2.09, 21.02], [-5.61, -0.56, 31.25], [-7.68, 4.05, 31.2], [-7.68, -0.56, 29.15], [-5.61, 4.05, 29.19], [-5.61, -0.56, 27.09], [-7.68, 4.05, 27.08], [-7.68, -0.56, 24.98], [-5.61, 4.05, 25.03], [-5.61, -0.58, 22.94], [-7.67, 4.05, 22.86], [-7.71, -0.53, 20.63], [-5.58, 4.05, 20.91]], "largest_force_eV_per_A": 0.037}, "run_times": ["structure search with the learned potential PET-MAD and D3 (107 atoms): 111 s on 16 vCPUs (AMD EPYC).", "r²SCAN+rVV10 relaxation of a slab in our DFT code, 3 runs (35 to 107 atoms): 140 to 733 s each on 16 vCPUs (Intel Xeon).", "r²SCAN+rVV10 single point of a slab in our DFT code, 3 runs (35 to 107 atoms): 128 to 684 s each on 16 vCPUs (Intel Xeon)."]}